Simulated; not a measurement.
{"formula": "Co5Zn2AlB2", "space_group": "P4/mbm", "property": "Bader charges", "method": {"name": "r²SCAN, with Bader's analysis of the density", "program": "our DFT code", "known_error": "In our tests on over 100 crystals, our DFT code's and VASP's mean charges of an element differed by 0.01 e in the median, and by about 0.3 e at most, in perchlorates, where our DFT code's match a calculation with all the electrons."}, "notes": ["Sites are numbered by element in the order of the structure's list, and are given only where an element's atoms differ by 0.05 e or more.", "A Bader charge is not an oxidation state: in a salt it's usually smaller, and in an alloy it also counts how the atoms share the space.", "Our own script averages the atoms' charges, and gives any maximum of the density on a bond between two like atoms of a non-metal or metalloid to those atoms.", "Electrons between the atoms, as in an electride, count as an atom's unless the density has a maximum there.", "The remaining notes are on the crystal's structure and ground state.", "r²SCAN puts the magnetic metals Cr, Fe and Co too low in energy beside many of their compounds, so one that has been made can seem unstable, most of all where that element is among its competing phases."], "structure": {"cell": {"a": 8.643, "c": 2.697}, "sites": [["Co", "2c", 0, 0.5, 0.5], ["Co", "8j", 0.0688, 0.2189, 0.5], ["Zn", "4g", 0.1778, 0.6778, 0], ["Al", "2a", 0, 0, 0], ["B", "4g", 0.376, 0.876, 0]], "relaxed_in": "r²SCAN", "starting_structure": "a calculated one from the Alexandria database"}, "values": {"mean_charges_e": {"Co": -0.48, "Zn": 0.53, "Al": 1.94, "B": -0.29}, "charges_of_unlike_sites_e": {"Co1": -0.05, "Co2": -0.59}, "mean_basin_volumes_Å3": {"Co": 12.1, "Zn": 10.5, "Al": 5.2, "B": 7.0}}, "ground_state": {"method": "r²SCAN", "program": "our DFT code", "energy_above_hull_meV_per_atom": 104, "magnetic_order": "none"}, "run_times": {"this_property": ["Our DFT code, r²SCAN single point with Bader charges (20 atoms, 450 k-points): 41 s on 16 vCPUs (Intel Xeon)."]}}